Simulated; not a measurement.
{"formula": "BiTeO4", "space_group": "C2/c", "property": "lattice thermal conductivity", "of": {"temperature_K": 300}, "method": {"name": "harmonic phonons by finite displacements in r²SCAN", "program": "Our DFT code for the forces and phonopy 4.13 for the interpolation, with our own scripts for the force constants and sums", "known_error": "In our tests of r²SCAN, 11 of 136 crystals with a measured structure had an imaginary mode, and in 7 crystals whose lowest mode was at 20i to 73i cm⁻¹, VASP's lay within 9 cm⁻¹ of it."}, "notes": ["The electrons are smeared by 0.15 eV, which weakens any anomaly that comes from the Fermi surface.", "In a metal an imaginary mode can depend on the functional: in our test on a compound without moments, one of about 70i cm⁻¹ in r²SCAN was a real 75 in PBEsol.", "The k-points can move a metal's low modes far: in our tests a denser mesh raised one by half in one metal, and made a large imaginary one real in another.", "Wavevectors q are in the reciprocal axes of the conventional cell.", "The vibrations are calculated without spin–orbit coupling, which can shift them with such heavy atoms."], "caution": "Some of these results are doubtful; see the notes after them.", "values": {"conductivity_W_per_m_K": null}, "structure": {"cell": {"a": 12.359, "b": 5.041, "c": 5.734, "beta": 102.97}, "sites": [["Bi", "4e", 0, 0.2216, 0.25], ["Te", "4c", 0.25, 0.25, 0], ["O", "8f", 0.0953, 0.0844, 0.9631], ["O", "8f", 0.1918, 0.51, 0.214]], "relaxed_in": "r²SCAN", "starting_structure": "a calculated one from the Alexandria database"}, "ground_state": {"method": "r²SCAN", "program": "our DFT code", "energy_above_hull_meV_per_atom": 135, "magnetic_order": "none"}, "notes_on_the_results": {"notes": ["No conductivity was calculated, since the Boltzmann equation needs every phonon to be real.", "The imaginary modes weren't calculated again with more k-points, although too few can make one where the bands are steep.", "There are imaginary modes at 6 of the 6 wavevectors that were calculated. The lowest calculated mode is 614i cm⁻¹ at the zone-boundary point q = (1, 0, 0). It has 100% of its kinetic energy on O. O moves furthest. So the crystal, as calculated, would distort at 0 K.", "The remaining notes are on the crystal's structure and ground state.", "The crystal lies 135 meV per atom above another structure of this formula, one from the Materials Project in space group Cc."]}, "run_times": {"this_property": ["Our DFT code, r²SCAN single point, 91 runs: from 12 s (12 atoms, 384 k-points) to 2.1 min (24 atoms, 192 k-points) on 16 vCPUs, summing to 50 min.", "phonopy, phonon spectrum and thermal properties from given force constants (12 atoms): 2 s on 4 vCPUs (AMD EPYC).", "phonopy, phonon density of states from given force constants (12 atoms): 2 s on 4 vCPUs (AMD EPYC).", "Together these used 13 vCPU-hours."]}}